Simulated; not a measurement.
{"material": "amorphous Hf₀.₇Mg₀.₃O₁.₇ on 4H-SiC", "family": "amorphous insulators on GaN and silicon carbide", "design": {"channel": "4H-SiC", "host": "Hf", "guest": "Mg", "share": 0.3, "nitrogen": 0}, "what": "one periodic stack of amorphous Hf₀.₇Mg₀.₃O₁.₇ and 4H-SiC(0001), with two interfaces", "formula": "Hf26Mg11C120H24O75Si120", "method": "Quenched from the melt with the learned potential PET-MAD, and partly relaxed in r²SCAN with the channel's inner planes held. The barriers use this stack's line-up, HSE06 edges for the channel, and dielectric-dependent PBE0 edges for the vibrating glass. The channel is two mirrored halves, whose backs are capped with hydrogen and face each other across a gap.", "check_against_measurements": {"summary": "Barriers for holes were compared with 18 photoemission values from three groups, mostly of simple oxides on GaN. A change of insulator within one group's values was 0.63 eV off, against 1.03 eV for predicting no change, but among the metal oxides alone it was hardly better than predicting no change. Barriers for electrons failed the same check (1.6 eV off, no better than no change), and oxynitrides, the interface's own dipole and the other properties are unchecked.", "properties": {"barrier for holes": {"bar": "missed, with an error in a change of 0.63 eV, where 0.5 was allowed and predicting no change gives 1.03", "least_change_taken_as_resolved": "0.65 eV"}}, "failed": {"barrier for electrons": "an error in a change of 1.63 eV, against a bar of 0.50 and 1.60 for predicting no change"}}, "known_limit": "Against 12 measured cases on GaN and SiC, ten of this method's conduction edges were within about 0.8 eV, as often high as low. MgO's was about 3 eV too low, and that of an oxide of Al and Ti 1.5 eV too high. So a change in the barrier for electrons between insulators was no better than predicting none.", "caveats": ["By our own rule, a cell is partly crystallised if its cations' strongest Bragg peak is over half a perfect crystal's. Glassy ones have 0.15 to 0.4 of it, and some lie between.", "The hybrid's gaps of these glasses can miss those of real films by about 2 eV either way. Silica's is 9.9 eV against a measured 8.9 (Afanas'ev and Stesmans, 2000), and MgO's barriers on GaN are 2.3 eV for holes and 0.1 for electrons, against a measured 1.2 and 2.8 (Supardan and colleagues, 2019)."], "against_photoemission": "This very pair wasn't compared. In the check's HfO₂ on 4H-SiC, the insulator's conduction edge over the channel's valence edge is 0.23 eV above one group's measured value, and the barrier for holes is 0.57 eV above one group's measured value. This design may miss by another amount.", "quench_ps": 13.8, "partly_crystallised": false, "strongest_bragg_peak_of_the_cations": 0.282, "barriers_ev": {"electrons": 1.203, "holes": 1.748}, "r2scan_gap_at_one_k_point_ev": 3.137, "largest_force_left_ev_angstrom": 0.063, "structure_from_learned_potential": {"lattice_angstrom": [[9.228, 5.328, 0.0], [-9.228, 5.328, 0.0], [0.0, 0.0, 43.707]], "sites_fractional": [["Si", 0.0005, 0.4994, 0.6278], ["Si", 0.1638, 0.8354, 0.6277], ["Si", 0.0009, 0.0036, 0.628], ["Si", 0.165, 0.3342, 0.6259], ["Si", 0.3312, 0.6718, 0.627], ["Si", 0.3299, 0.1666, 0.6254], ["Si", 0.4988, 0.5009, 0.6267], ["Si", 0.6629, 0.8326, 0.627], ["Si", 0.5026, 0.0054, 0.6262], ["Si", 0.6631, 0.3361, 0.6274], ["Si", 0.8327, 0.6723, 0.6282], ["Si", 0.8349, 0.1728, 0.6281], ["C", 0.1639, 0.6683, 0.613], ["C", 0.3324, 0.9996, 0.613], ["C", 0.1645, 0.1678, 0.6118], ["C", 0.3332, 0.5042, 0.6134], ["C", 0.4992, 0.8362, 0.6125], ["C", 0.4982, 0.3351, 0.6121], ["C", 0.6655, 0.6679, 0.6128], ["C", 0.8313, 0.0023, 0.6145], ["C", 0.6684, 0.1717, 0.6128], ["C", 0.8334, 0.5034, 0.6147], ["C", 0.9989, 0.8359, 0.613], ["C", 0.9986, 0.3349, 0.6121], ["Si", 0.1659, 0.6668, 0.5696], ["Si", 0.3329, 0.9994, 0.5694], ["Si", 0.1659, 0.1665, 0.5691], ["Si", 0.3334, 0.5009, 0.5696], ["Si", 0.4999, 0.8337, 0.5693], ["Si", 0.4999, 0.3338, 0.5692], ["Si", 0.6666, 0.6669, 0.5694], ["Si", 0.833, 0.0006, 0.5701], ["Si", 0.6673, 0.1677, 0.5695], ["Si", 0.8335, 0.5008, 0.5702], ["Si", 0.9998, 0.8336, 0.5697], ["Si", 0.9993, 0.3334, 0.5692], ["C", 0.1667, 0.5, 0.5551], ["C", 0.3333, 0.8333, 0.5551], ["C", 0.1667, 1.0, 0.5551], ["C", 0.3333, 0.3333, 0.5551], ["C", 0.5, 0.6667, 0.5551], ["C", 0.5, 0.1667, 0.5551], ["C", 0.6667, 0.5, 0.5551], ["C", 0.8333, 0.8333, 0.5551], ["C", 0.6667, 1.0, 0.5551], ["C", 0.8333, 0.3333, 0.5551], ["C", 0.0, 0.6667, 0.5551], ["C", 0.0, 0.1667, 0.5551], ["Si", 0.1667, 0.5, 0.5118], ["Si", 0.3333, 0.8333, 0.5118], ["Si", 0.1667, 1.0, 0.5118], ["Si", 0.3333, 0.3333, 0.5118], ["Si", 0.5, 0.6667, 0.5118], ["Si", 0.5, 0.1667, 0.5118], ["Si", 0.6667, 0.5, 0.5118], ["Si", 0.8333, 0.8333, 0.5118], ["Si", 0.6667, 1.0, 0.5118], ["Si", 0.8333, 0.3333, 0.5118], ["Si", 0.0, 0.6667, 0.5118], ["Si", 0.0, 0.1667, 0.5118], ["C", 0.1667, 0.6667, 0.4974], ["C", 0.3333, 0.0, 0.4974], ["C", 0.1667, 0.1667, 0.4974], ["C", 0.3333, 0.5, 0.4974], ["C", 0.5, 0.8333, 0.4974], ["C", 0.5, 0.3333, 0.4974], ["C", 0.6667, 0.6667, 0.4974], ["C", 0.8333, 0.0, 0.4974], ["C", 0.6667, 0.1667, 0.4974], ["C", 0.8333, 0.5, 0.4974], ["C", 0.0, 0.8333, 0.4974], ["C", 0.0, 0.3333, 0.4974], ["Si", 0.1667, 0.6667, 0.4542], ["Si", 0.3333, 0.0, 0.4542], ["Si", 0.1667, 0.1667, 0.4542], ["Si", 0.3333, 0.5, 0.4542], ["Si", 0.5, 0.8333, 0.4542], ["Si", 0.5, 0.3333, 0.4542], ["Si", 0.6667, 0.6667, 0.4542], ["Si", 0.8333, 0.0, 0.4542], ["Si", 0.6667, 0.1667, 0.4542], ["Si", 0.8333, 0.5, 0.4542], ["Si", 0.0, 0.8333, 0.4542], ["Si", 0.0, 0.3333, 0.4542], ["C", 1.0, 0.5, 0.4399], ["C", 0.1667, 0.8333, 0.4399], ["C", 0.0, 0.0, 0.4399], ["C", 0.1667, 0.3333, 0.4399], ["C", 0.3333, 0.6667, 0.4399], ["C", 0.3333, 0.1667, 0.4399], ["C", 0.5, 0.5, 0.4399], ["C", 0.6667, 0.8333, 0.4399], ["C", 0.5, 1.0, 0.4399], ["C", 0.6667, 0.3333, 0.4399], ["C", 0.8333, 0.6667, 0.4399], ["C", 0.8333, 0.1667, 0.4399], ["Si", 1.0, 0.5, 0.3966], ["Si", 0.1667, 0.8333, 0.3966], ["Si", 0.0, 0.0, 0.3966], ["Si", 0.1667, 0.3333, 0.3966], ["Si", 0.3333, 0.6667, 0.3966], ["Si", 0.3333, 0.1667, 0.3966], ["Si", 0.5, 0.5, 0.3966], ["Si", 0.6667, 0.8333, 0.3966], ["Si", 0.5, 1.0, 0.3966], ["Si", 0.6667, 0.3333, 0.3966], ["Si", 0.8333, 0.6667, 0.3966], ["Si", 0.8333, 0.1667, 0.3966], ["C", 0.1667, 0.6667, 0.3821], ["C", 0.3333, 0.0, 0.3821], ["C", 0.1667, 0.1667, 0.3821], ["C", 0.3333, 0.5, 0.3821], ["C", 0.5, 0.8333, 0.3821], ["C", 0.5, 0.3333, 0.3821], ["C", 0.6667, 0.6667, 0.3821], ["C", 0.8333, 0.0, 0.3821], ["C", 0.6667, 0.1667, 0.3821], ["C", 0.8333, 0.5, 0.3821], ["C", 0.0, 0.8333, 0.3821], ["C", 0.0, 0.3333, 0.3821], ["H", 0.1667, 0.6667, 0.3577], ["H", 0.3333, 0.0, 0.3577], ["H", 0.1667, 0.1667, 0.3577], ["H", 0.3333, 0.5, 0.3577], ["H", 0.5, 0.8333, 0.3577], ["H", 0.5, 0.3333, 0.3577], ["H", 0.6667, 0.6667, 0.3577], ["H", 0.8333, 0.0, 0.3577], ["H", 0.6667, 0.1667, 0.3577], ["H", 0.8333, 0.5, 0.3577], ["H", 0.0, 0.8333, 0.3577], ["H", 0.0, 0.3333, 0.3577], ["Si", 0.0007, 0.4997, 0.0007], ["Si", 0.1689, 0.835, 0.9991], ["Si", 0.9981, 0.0001, 1.0], ["Si", 0.1653, 0.3372, 0.9994], ["Si", 0.3337, 0.6682, 0.0007], ["Si", 0.3309, 0.167, 0.9989], ["Si", 0.4939, 0.5003, 0.9989], ["Si", 0.6657, 0.8351, 0.9999], ["Si", 0.5013, 0.0036, 0.0002], ["Si", 0.6639, 0.3341, 0.0004], ["Si", 0.8342, 0.6686, 1.0], ["Si", 0.8293, 0.1689, 0.002], ["C", 0.1666, 0.6684, 0.0141], ["C", 0.3332, 0.0024, 0.0138], ["C", 0.1655, 0.1685, 0.0131], ["C", 0.3313, 0.501, 0.0147], ["C", 0.4999, 0.8358, 0.0144], ["C", 0.4967, 0.3343, 0.0133], ["C", 0.6642, 0.6661, 0.0132], ["C", 0.8328, 0.0011, 0.0144], ["C", 0.6635, 0.1691, 0.0155], ["C", 0.8323, 0.5001, 0.0143], ["C", 0.0016, 0.8352, 0.014], ["C", 0.9996, 0.3339, 0.015], ["Si", 0.1666, 0.6672, 0.0575], ["Si", 0.3332, 0.0006, 0.0574], ["Si", 0.1665, 0.167, 0.0572], ["Si", 0.3331, 0.5001, 0.0577], ["Si", 0.5001, 0.8338, 0.0576], ["Si", 0.4992, 0.3334, 0.0573], ["Si", 0.6659, 0.6663, 0.0571], ["Si", 0.8334, 0.9999, 0.0577], ["Si", 0.6658, 0.1671, 0.0582], ["Si", 0.8331, 0.4999, 0.0576], ["Si", 0.0005, 0.8337, 0.0574], ["Si", 0.0003, 0.3336, 0.0579], ["C", 0.1667, 0.5, 0.0719], ["C", 0.3333, 0.8333, 0.0719], ["C", 0.1667, 1.0, 0.0719], ["C", 0.3333, 0.3333, 0.0719], ["C", 0.5, 0.6667, 0.0719], ["C", 0.5, 0.1667, 0.0719], ["C", 0.6667, 0.5, 0.0719], ["C", 0.8333, 0.8333, 0.0719], ["C", 0.6667, 1.0, 0.0719], ["C", 0.8333, 0.3333, 0.0719], ["C", 0.0, 0.6667, 0.0719], ["C", 0.0, 0.1667, 0.0719], ["Si", 0.1667, 0.5, 0.1152], ["Si", 0.3333, 0.8333, 0.1152], ["Si", 0.1667, 1.0, 0.1152], ["Si", 0.3333, 0.3333, 0.1152], ["Si", 0.5, 0.6667, 0.1152], ["Si", 0.5, 0.1667, 0.1152], ["Si", 0.6667, 0.5, 0.1152], ["Si", 0.8333, 0.8333, 0.1152], ["Si", 0.6667, 1.0, 0.1152], ["Si", 0.8333, 0.3333, 0.1152], ["Si", 0.0, 0.6667, 0.1152], ["Si", 0.0, 0.1667, 0.1152], ["C", 0.1667, 0.6667, 0.1296], ["C", 0.3333, 0.0, 0.1296], ["C", 0.1667, 0.1667, 0.1296], ["C", 0.3333, 0.5, 0.1296], ["C", 0.5, 0.8333, 0.1296], ["C", 0.5, 0.3333, 0.1296], ["C", 0.6667, 0.6667, 0.1296], ["C", 0.8333, 0.0, 0.1296], ["C", 0.6667, 0.1667, 0.1296], ["C", 0.8333, 0.5, 0.1296], ["C", 0.0, 0.8333, 0.1296], ["C", 0.0, 0.3333, 0.1296], ["Si", 0.1667, 0.6667, 0.1728], ["Si", 0.3333, 0.0, 0.1728], ["Si", 0.1667, 0.1667, 0.1728], ["Si", 0.3333, 0.5, 0.1728], ["Si", 0.5, 0.8333, 0.1728], ["Si", 0.5, 0.3333, 0.1728], ["Si", 0.6667, 0.6667, 0.1728], ["Si", 0.8333, 0.0, 0.1728], ["Si", 0.6667, 0.1667, 0.1728], ["Si", 0.8333, 0.5, 0.1728], ["Si", 0.0, 0.8333, 0.1728], ["Si", 0.0, 0.3333, 0.1728], ["C", 1.0, 0.5, 0.1871], ["C", 0.1667, 0.8333, 0.1871], ["C", 0.0, 0.0, 0.1871], ["C", 0.1667, 0.3333, 0.1871], ["C", 0.3333, 0.6667, 0.1871], ["C", 0.3333, 0.1667, 0.1871], ["C", 0.5, 0.5, 0.1871], ["C", 0.6667, 0.8333, 0.1871], ["C", 0.5, 1.0, 0.1871], ["C", 0.6667, 0.3333, 0.1871], ["C", 0.8333, 0.6667, 0.1871], ["C", 0.8333, 0.1667, 0.1871], ["Si", 1.0, 0.5, 0.2304], ["Si", 0.1667, 0.8333, 0.2304], ["Si", 0.0, 0.0, 0.2304], ["Si", 0.1667, 0.3333, 0.2304], ["Si", 0.3333, 0.6667, 0.2304], ["Si", 0.3333, 0.1667, 0.2304], ["Si", 0.5, 0.5, 0.2304], ["Si", 0.6667, 0.8333, 0.2304], ["Si", 0.5, 1.0, 0.2304], ["Si", 0.6667, 0.3333, 0.2304], ["Si", 0.8333, 0.6667, 0.2304], ["Si", 0.8333, 0.1667, 0.2304], ["C", 0.1667, 0.6667, 0.2449], ["C", 0.3333, 0.0, 0.2449], ["C", 0.1667, 0.1667, 0.2449], ["C", 0.3333, 0.5, 0.2449], ["C", 0.5, 0.8333, 0.2449], ["C", 0.5, 0.3333, 0.2449], ["C", 0.6667, 0.6667, 0.2449], ["C", 0.8333, 0.0, 0.2449], ["C", 0.6667, 0.1667, 0.2449], ["C", 0.8333, 0.5, 0.2449], ["C", 0.0, 0.8333, 0.2449], ["C", 0.0, 0.3333, 0.2449], ["H", 0.1667, 0.6667, 0.2693], ["H", 0.3333, 0.0, 0.2693], ["H", 0.1667, 0.1667, 0.2693], ["H", 0.3333, 0.5, 0.2693], ["H", 0.5, 0.8333, 0.2693], ["H", 0.5, 0.3333, 0.2693], ["H", 0.6667, 0.6667, 0.2693], ["H", 0.8333, 0.0, 0.2693], ["H", 0.6667, 0.1667, 0.2693], ["H", 0.8333, 0.5, 0.2693], ["H", 0.0, 0.8333, 0.2693], ["H", 0.0, 0.3333, 0.2693], ["O", 0.2386, 0.9234, 0.896], ["O", 0.6883, 0.7726, 0.8968], ["O", 0.8423, 0.1938, 0.6664], ["Mg", 0.9777, 0.2868, 0.9373], ["O", 0.3504, 0.4726, 0.7656], ["O", 0.5118, 0.8101, 0.7806], ["O", 0.6579, 0.3353, 0.9619], ["Hf", 0.1409, 0.662, 0.695], ["O", 0.0147, 0.4944, 0.6658], ["O", 0.5179, 0.1957, 0.9088], ["O", 0.9826, 0.3059, 0.8484], ["O", 0.9071, 0.7713, 0.8457], ["Hf", 0.3332, 0.1501, 0.8107], ["O", 0.1487, 0.1282, 0.9035], ["O", 0.1862, 0.8478, 0.9612], ["O", 0.1388, 0.1165, 0.7915], ["O", 0.1519, 0.8287, 0.6658], ["O", 0.3291, 0.6938, 0.6646], ["O", 0.5052, 0.497, 0.6649], ["Mg", 0.1904, 0.795, 0.8066], ["O", 0.998, 0.9921, 0.9616], ["Hf", 0.7915, 0.6629, 0.8832], ["Hf", 0.4641, 0.4569, 0.8507], ["O", 0.6396, 0.8116, 0.665], ["O", 0.9185, 0.4592, 0.8069], ["Mg", 0.5581, 0.8305, 0.8715], ["Hf", 0.8334, 0.5912, 0.8102], ["O", 0.8309, 0.3318, 0.9138], ["O", 0.7248, 0.1408, 0.7866], ["Hf", 0.079, 0.957, 0.8646], ["Hf", 0.1784, 0.2566, 0.7571], ["O", 0.2171, 0.6412, 0.7871], ["Mg", 0.89, 0.1173, 0.8173], ["O", 0.467, 0.4847, 0.9612], ["Hf", 0.6634, 0.6651, 0.6957], ["O", 0.204, 0.9515, 0.833], ["Hf", 0.0142, 0.8761, 0.6987], ["O", 0.4088, 0.8693, 0.8463], ["Hf", 0.1598, 0.9885, 0.9324], ["O", 0.1342, 0.9877, 0.7341], ["O", 0.5911, 0.4838, 0.721], ["Mg", 0.9716, 0.4457, 0.8789], ["Hf", 0.3434, 0.6503, 0.753], ["O", 0.5089, 0.0091, 0.9626], ["Mg", 0.4391, 0.0525, 0.8747], ["O", 0.9977, 0.0744, 0.8501], ["Hf", 0.4292, 0.3091, 0.694], ["O", 0.265, 0.4459, 0.8435], ["O", 0.1555, 0.3305, 0.6627], ["Hf", 0.847, 0.3293, 0.7693], ["O", 0.6855, 0.5103, 0.8506], ["O", 0.9987, 0.4924, 0.9632], ["O", 0.8392, 0.9462, 0.7829], ["Hf", 0.3047, 0.5155, 0.9293], ["O", 0.2647, 0.3018, 0.7145], ["O", 0.3356, 0.684, 0.9044], ["O", 0.9609, 0.8587, 0.9074], ["Mg", 0.8006, 0.9915, 0.7404], ["Hf", 0.1186, 0.4763, 0.8186], ["Hf", 0.851, 0.5109, 0.9371], ["O", 0.4923, 0.1734, 0.7144], ["O", 0.9899, 0.1691, 0.7302], ["Hf", 0.8155, 0.9113, 0.9291], ["O", 0.038, 0.3178, 0.7829], ["O", 0.5124, 0.6982, 0.7193], ["O", 0.4636, 0.3771, 0.8105], ["O", 0.3771, 0.2299, 0.7631], ["Hf", 0.4895, 0.3415, 0.9302], ["O", 0.3252, 0.1649, 0.96], ["Mg", 0.3383, 0.0369, 0.7429], ["O", 0.3266, 0.1653, 0.6622], ["Hf", 0.6575, 0.795, 0.8053], ["O", 0.6527, 0.0131, 0.717], ["O", 0.687, 0.9611, 0.8333], ["O", 0.8257, 0.6874, 0.6659], ["Mg", 0.383, 0.8393, 0.9358], ["Hf", 0.6736, 0.1944, 0.6952], ["O", 0.3951, 0.4237, 0.9006], ["O", 0.51, 0.1515, 0.8335], ["O", 0.2958, 0.2215, 0.8532], ["Hf", 0.1354, 0.2666, 0.8707], ["O", 0.9441, 0.6063, 0.8981], ["Hf", 0.5404, 0.439, 0.7666], ["O", 0.5406, 0.9653, 0.9024], ["O", 0.6743, 0.5043, 0.9154], ["O", 0.0066, 0.0019, 0.665], ["O", 0.361, 0.9815, 0.7851], ["O", 0.1631, 0.3507, 0.9618], ["Mg", 0.2459, 0.7536, 0.8746], ["O", 0.7142, 0.4161, 0.7743], ["O", 0.9988, 0.747, 0.7894], ["O", 0.5457, 0.6687, 0.8424], ["Hf", 0.5319, 0.0028, 0.8114], ["O", 0.6495, 0.3283, 0.665], ["O", 0.6849, 0.6333, 0.7885], ["Mg", 0.0088, 0.92, 0.7733], ["O", 0.1176, 0.3967, 0.9045], ["O", 0.1052, 0.6131, 0.8481], ["Hf", 0.4972, 0.8475, 0.6932], ["O", 0.6712, 0.8411, 0.9627], ["O", 0.8468, 0.3215, 0.7218], ["Hf", 0.6645, 0.1354, 0.9284], ["O", 0.338, 0.6687, 0.9632], ["O", 0.3267, 0.8043, 0.722], ["O", 0.8237, 0.833, 0.719], ["O", 0.8341, 0.0892, 0.9143], ["O", 0.5229, 0.0135, 0.6641], ["O", 0.16, 0.508, 0.7211], ["Hf", 0.0333, 0.3168, 0.6973], ["O", 0.0028, 0.6942, 0.7155], ["O", 0.8441, 0.6677, 0.9629], ["O", 0.8164, 0.1752, 0.9654]]}, "structure_after_r2scan": {"lattice_angstrom": [[9.228, 5.328, 0.0], [-9.228, 5.328, 0.0], [0.0, 0.0, 43.707]], "sites_fractional": [["Si", 0.0021, 0.4979, 0.628], ["Si", 0.1651, 0.8337, 0.6276], ["Si", 0.002, 0.0015, 0.6279], ["Si", 0.1666, 0.3325, 0.6261], ["Si", 0.3323, 0.6703, 0.627], ["Si", 0.331, 0.1648, 0.6255], ["Si", 0.5005, 0.4989, 0.6268], ["Si", 0.6639, 0.8299, 0.627], ["Si", 0.5041, 0.003, 0.6264], ["Si", 0.6642, 0.3334, 0.6274], ["Si", 0.8344, 0.6704, 0.6281], ["Si", 0.8367, 0.1708, 0.6278], ["C", 0.165, 0.6668, 0.613], ["C", 0.334, 0.9982, 0.6131], ["C", 0.1657, 0.1663, 0.6118], ["C", 0.3346, 0.5027, 0.6136], ["C", 0.5004, 0.8343, 0.6125], ["C", 0.4993, 0.3331, 0.6121], ["C", 0.6669, 0.666, 0.6127], ["C", 0.8323, 0.0002, 0.6145], ["C", 0.6695, 0.1697, 0.6128], ["C", 0.8344, 0.5013, 0.6148], ["C", 0.0003, 0.8344, 0.6129], ["C", 0.0005, 0.3337, 0.6122], ["Si", 0.166, 0.6665, 0.5697], ["Si", 0.3332, 0.9991, 0.5696], ["Si", 0.166, 0.1663, 0.5692], ["Si", 0.3337, 0.5006, 0.5698], ["Si", 0.5, 0.8334, 0.5694], ["Si", 0.5, 0.3334, 0.5693], ["Si", 0.6668, 0.6665, 0.5695], ["Si", 0.8331, 0.0001, 0.5701], ["Si", 0.6674, 0.1674, 0.5695], ["Si", 0.8337, 0.5003, 0.5703], ["Si", 0.0, 0.8334, 0.5697], ["Si", 0.9996, 0.3333, 0.5694], ["C", 0.1667, 0.5, 0.5551], ["C", 0.3333, 0.8333, 0.5551], ["C", 0.1667, 1.0, 0.5551], ["C", 0.3333, 0.3333, 0.5551], ["C", 0.5, 0.6667, 0.5551], ["C", 0.5, 0.1667, 0.5551], ["C", 0.6667, 0.5, 0.5551], ["C", 0.8333, 0.8333, 0.5551], ["C", 0.6667, 1.0, 0.5551], ["C", 0.8333, 0.3333, 0.5551], ["C", 0.0, 0.6667, 0.5551], ["C", 0.0, 0.1667, 0.5551], ["Si", 0.1667, 0.5, 0.5118], ["Si", 0.3333, 0.8333, 0.5118], ["Si", 0.1667, 1.0, 0.5118], ["Si", 0.3333, 0.3333, 0.5118], ["Si", 0.5, 0.6667, 0.5118], ["Si", 0.5, 0.1667, 0.5118], ["Si", 0.6667, 0.5, 0.5118], ["Si", 0.8333, 0.8333, 0.5118], ["Si", 0.6667, 1.0, 0.5118], ["Si", 0.8333, 0.3333, 0.5118], ["Si", 0.0, 0.6667, 0.5118], ["Si", 0.0, 0.1667, 0.5118], ["C", 0.1667, 0.6667, 0.4974], ["C", 0.3333, 0.0, 0.4974], ["C", 0.1667, 0.1667, 0.4974], ["C", 0.3333, 0.5, 0.4974], ["C", 0.5, 0.8333, 0.4974], ["C", 0.5, 0.3333, 0.4974], ["C", 0.6667, 0.6667, 0.4974], ["C", 0.8333, 0.0, 0.4974], ["C", 0.6667, 0.1667, 0.4974], ["C", 0.8333, 0.5, 0.4974], ["C", 0.0, 0.8333, 0.4974], ["C", 0.0, 0.3333, 0.4974], ["Si", 0.1667, 0.6667, 0.4542], ["Si", 0.3333, 0.0, 0.4542], ["Si", 0.1667, 0.1667, 0.4542], ["Si", 0.3333, 0.5, 0.4542], ["Si", 0.5, 0.8333, 0.4542], ["Si", 0.5, 0.3333, 0.4542], ["Si", 0.6667, 0.6667, 0.4542], ["Si", 0.8333, 0.0, 0.4542], ["Si", 0.6667, 0.1667, 0.4542], ["Si", 0.8333, 0.5, 0.4542], ["Si", 0.0, 0.8333, 0.4542], ["Si", 0.0, 0.3333, 0.4542], ["C", 1.0, 0.5, 0.4399], ["C", 0.1667, 0.8333, 0.4399], ["C", 0.0, 0.0, 0.4399], ["C", 0.1667, 0.3333, 0.4399], ["C", 0.3333, 0.6667, 0.4399], ["C", 0.3333, 0.1667, 0.4399], ["C", 0.5, 0.5, 0.4399], ["C", 0.6667, 0.8333, 0.4399], ["C", 0.5, 1.0, 0.4399], ["C", 0.6667, 0.3333, 0.4399], ["C", 0.8333, 0.6667, 0.4399], ["C", 0.8333, 0.1667, 0.4399], ["Si", 1.0, 0.5, 0.3966], ["Si", 0.1667, 0.8333, 0.3966], ["Si", 0.0, 0.0, 0.3966], ["Si", 0.1667, 0.3333, 0.3966], ["Si", 0.3333, 0.6667, 0.3966], ["Si", 0.3333, 0.1667, 0.3966], ["Si", 0.5, 0.5, 0.3966], ["Si", 0.6667, 0.8333, 0.3966], ["Si", 0.5, 1.0, 0.3966], ["Si", 0.6667, 0.3333, 0.3966], ["Si", 0.8333, 0.6667, 0.3966], ["Si", 0.8333, 0.1667, 0.3966], ["C", 0.1667, 0.6667, 0.3821], ["C", 0.3333, 0.0, 0.3821], ["C", 0.1667, 0.1667, 0.3821], ["C", 0.3333, 0.5, 0.3821], ["C", 0.5, 0.8333, 0.3821], ["C", 0.5, 0.3333, 0.3821], ["C", 0.6667, 0.6667, 0.3821], ["C", 0.8333, 0.0, 0.3821], ["C", 0.6667, 0.1667, 0.3821], ["C", 0.8333, 0.5, 0.3821], ["C", 0.0, 0.8333, 0.3821], ["C", 0.0, 0.3333, 0.3821], ["H", 0.1667, 0.6667, 0.3577], ["H", 0.3333, 0.0, 0.3577], ["H", 0.1667, 0.1667, 0.3577], ["H", 0.3333, 0.5, 0.3577], ["H", 0.5, 0.8333, 0.3577], ["H", 0.5, 0.3333, 0.3577], ["H", 0.6667, 0.6667, 0.3577], ["H", 0.8333, 0.0, 0.3577], ["H", 0.6667, 0.1667, 0.3577], ["H", 0.8333, 0.5, 0.3577], ["H", 0.0, 0.8333, 0.3577], ["H", 0.0, 0.3333, 0.3577], ["Si", 0.0011, 0.4973, 0.0007], ["Si", 0.169, 0.832, 0.9996], ["Si", 0.9991, 0.9975, 0.9998], ["Si", 0.1658, 0.3346, 0.9995], ["Si", 0.3338, 0.6656, 0.0003], ["Si", 0.3316, 0.1643, 0.9989], ["Si", 0.4946, 0.4979, 0.9987], ["Si", 0.6664, 0.8332, 0.9995], ["Si", 0.5016, 0.0008, 0.9998], ["Si", 0.6648, 0.3319, 0.0003], ["Si", 0.8345, 0.6659, 0.9996], ["Si", 0.83, 0.1668, 0.0018], ["C", 0.167, 0.6657, 0.0142], ["C", 0.334, 0.0001, 0.0138], ["C", 0.1662, 0.1663, 0.013], ["C", 0.3322, 0.4991, 0.0145], ["C", 0.5002, 0.8334, 0.0141], ["C", 0.4976, 0.3323, 0.0132], ["C", 0.6649, 0.6643, 0.013], ["C", 0.8336, 0.9994, 0.0142], ["C", 0.6639, 0.1667, 0.0152], ["C", 0.8329, 0.4982, 0.0142], ["C", 0.0013, 0.8326, 0.014], ["C", 0.9999, 0.3317, 0.0151], ["Si", 0.1667, 0.6666, 0.0575], ["Si", 0.3335, 0.0002, 0.0573], ["Si", 0.1665, 0.1666, 0.0571], ["Si", 0.3332, 0.4998, 0.0575], ["Si", 0.5001, 0.8334, 0.0574], ["Si", 0.4993, 0.333, 0.0571], ["Si", 0.6659, 0.6659, 0.0569], ["Si", 0.8336, 0.9996, 0.0575], ["Si", 0.6657, 0.1667, 0.0579], ["Si", 0.8331, 0.4995, 0.0575], ["Si", 0.0003, 0.8331, 0.0573], ["Si", 0.0003, 0.3331, 0.0578], ["C", 0.1667, 0.5, 0.0719], ["C", 0.3333, 0.8333, 0.0719], ["C", 0.1667, 1.0, 0.0719], ["C", 0.3333, 0.3333, 0.0719], ["C", 0.5, 0.6667, 0.0719], ["C", 0.5, 0.1667, 0.0719], ["C", 0.6667, 0.5, 0.0719], ["C", 0.8333, 0.8333, 0.0719], ["C", 0.6667, 1.0, 0.0719], ["C", 0.8333, 0.3333, 0.0719], ["C", 0.0, 0.6667, 0.0719], ["C", 0.0, 0.1667, 0.0719], ["Si", 0.1667, 0.5, 0.1152], ["Si", 0.3333, 0.8333, 0.1152], ["Si", 0.1667, 1.0, 0.1152], ["Si", 0.3333, 0.3333, 0.1152], ["Si", 0.5, 0.6667, 0.1152], ["Si", 0.5, 0.1667, 0.1152], ["Si", 0.6667, 0.5, 0.1152], ["Si", 0.8333, 0.8333, 0.1152], ["Si", 0.6667, 1.0, 0.1152], ["Si", 0.8333, 0.3333, 0.1152], ["Si", 0.0, 0.6667, 0.1152], ["Si", 0.0, 0.1667, 0.1152], ["C", 0.1667, 0.6667, 0.1296], ["C", 0.3333, 0.0, 0.1296], ["C", 0.1667, 0.1667, 0.1296], ["C", 0.3333, 0.5, 0.1296], ["C", 0.5, 0.8333, 0.1296], ["C", 0.5, 0.3333, 0.1296], ["C", 0.6667, 0.6667, 0.1296], ["C", 0.8333, 0.0, 0.1296], ["C", 0.6667, 0.1667, 0.1296], ["C", 0.8333, 0.5, 0.1296], ["C", 0.0, 0.8333, 0.1296], ["C", 0.0, 0.3333, 0.1296], ["Si", 0.1667, 0.6667, 0.1728], ["Si", 0.3333, 0.0, 0.1728], ["Si", 0.1667, 0.1667, 0.1728], ["Si", 0.3333, 0.5, 0.1728], ["Si", 0.5, 0.8333, 0.1728], ["Si", 0.5, 0.3333, 0.1728], ["Si", 0.6667, 0.6667, 0.1728], ["Si", 0.8333, 0.0, 0.1728], ["Si", 0.6667, 0.1667, 0.1728], ["Si", 0.8333, 0.5, 0.1728], ["Si", 0.0, 0.8333, 0.1728], ["Si", 0.0, 0.3333, 0.1728], ["C", 1.0, 0.5, 0.1871], ["C", 0.1667, 0.8333, 0.1871], ["C", 0.0, 0.0, 0.1871], ["C", 0.1667, 0.3333, 0.1871], ["C", 0.3333, 0.6667, 0.1871], ["C", 0.3333, 0.1667, 0.1871], ["C", 0.5, 0.5, 0.1871], ["C", 0.6667, 0.8333, 0.1871], ["C", 0.5, 1.0, 0.1871], ["C", 0.6667, 0.3333, 0.1871], ["C", 0.8333, 0.6667, 0.1871], ["C", 0.8333, 0.1667, 0.1871], ["Si", 1.0, 0.5, 0.2304], ["Si", 0.1667, 0.8333, 0.2304], ["Si", 0.0, 0.0, 0.2304], ["Si", 0.1667, 0.3333, 0.2304], ["Si", 0.3333, 0.6667, 0.2304], ["Si", 0.3333, 0.1667, 0.2304], ["Si", 0.5, 0.5, 0.2304], ["Si", 0.6667, 0.8333, 0.2304], ["Si", 0.5, 1.0, 0.2304], ["Si", 0.6667, 0.3333, 0.2304], ["Si", 0.8333, 0.6667, 0.2304], ["Si", 0.8333, 0.1667, 0.2304], ["C", 0.1667, 0.6667, 0.2449], ["C", 0.3333, 0.0, 0.2449], ["C", 0.1667, 0.1667, 0.2449], ["C", 0.3333, 0.5, 0.2449], ["C", 0.5, 0.8333, 0.2449], ["C", 0.5, 0.3333, 0.2449], ["C", 0.6667, 0.6667, 0.2449], ["C", 0.8333, 0.0, 0.2449], ["C", 0.6667, 0.1667, 0.2449], ["C", 0.8333, 0.5, 0.2449], ["C", 0.0, 0.8333, 0.2449], ["C", 0.0, 0.3333, 0.2449], ["H", 0.1667, 0.6667, 0.2693], ["H", 0.3333, 0.0, 0.2693], ["H", 0.1667, 0.1667, 0.2693], ["H", 0.3333, 0.5, 0.2693], ["H", 0.5, 0.8333, 0.2693], ["H", 0.5, 0.3333, 0.2693], ["H", 0.6667, 0.6667, 0.2693], ["H", 0.8333, 0.0, 0.2693], ["H", 0.6667, 0.1667, 0.2693], ["H", 0.8333, 0.5, 0.2693], ["H", 0.0, 0.8333, 0.2693], ["H", 0.0, 0.3333, 0.2693], ["O", 0.2458, 0.9131, 0.8972], ["O", 0.6941, 0.7655, 0.897], ["O", 0.8455, 0.1915, 0.666], ["Mg", 0.9815, 0.2819, 0.9371], ["O", 0.3561, 0.4602, 0.7653], ["O", 0.52, 0.7941, 0.7807], ["O", 0.6599, 0.3328, 0.9617], ["Hf", 0.1459, 0.6604, 0.6952], ["O", 0.0184, 0.4938, 0.6659], ["O", 0.5218, 0.1894, 0.9085], ["O", 0.9925, 0.2977, 0.8487], ["O", 0.9162, 0.7671, 0.8455], ["Hf", 0.3439, 0.1396, 0.8108], ["O", 0.1589, 0.1216, 0.9034], ["O", 0.1846, 0.8413, 0.962], ["O", 0.1493, 0.1045, 0.7921], ["O", 0.1535, 0.826, 0.6658], ["O", 0.3307, 0.6928, 0.6646], ["O", 0.5107, 0.4937, 0.6648], ["Mg", 0.2003, 0.7827, 0.808], ["O", 0.0011, 0.9881, 0.9615], ["Hf", 0.7986, 0.6584, 0.8826], ["Hf", 0.4744, 0.4437, 0.8508], ["O", 0.6412, 0.806, 0.6648], ["O", 0.9263, 0.4461, 0.8066], ["Mg", 0.5607, 0.8167, 0.8717], ["Hf", 0.8416, 0.5787, 0.8099], ["O", 0.8342, 0.3258, 0.9135], ["O", 0.7292, 0.1256, 0.7846], ["Hf", 0.0894, 0.9503, 0.865], ["Hf", 0.1861, 0.2392, 0.7563], ["O", 0.2249, 0.6294, 0.787], ["Mg", 0.902, 0.1061, 0.8173], ["O", 0.4693, 0.4803, 0.9608], ["Hf", 0.6686, 0.6605, 0.6956], ["O", 0.2171, 0.9419, 0.8344], ["Hf", 0.0204, 0.878, 0.6987], ["O", 0.4146, 0.8549, 0.8456], ["Hf", 0.1639, 0.9808, 0.933], ["O", 0.141, 0.992, 0.7347], ["O", 0.5993, 0.48, 0.721], ["Mg", 0.9749, 0.4361, 0.8784], ["Hf", 0.3485, 0.637, 0.7526], ["O", 0.5103, 0.0048, 0.9621], ["Mg", 0.4448, 0.0436, 0.8743], ["O", 0.012, 0.0698, 0.8501], ["Hf", 0.4401, 0.3053, 0.6934], ["O", 0.2761, 0.4341, 0.8424], ["O", 0.1593, 0.3285, 0.6629], ["Hf", 0.8545, 0.3171, 0.7692], ["O", 0.699, 0.5016, 0.8502], ["O", 0.9992, 0.4886, 0.9632], ["O", 0.8487, 0.9359, 0.7831], ["Hf", 0.3107, 0.5092, 0.9296], ["O", 0.2766, 0.2964, 0.7144], ["O", 0.349, 0.6776, 0.9036], ["O", 0.967, 0.8529, 0.9074], ["Mg", 0.8061, 0.9862, 0.7411], ["Hf", 0.1272, 0.4639, 0.8183], ["Hf", 0.853, 0.5054, 0.9367], ["O", 0.4984, 0.1673, 0.7142], ["O", 0.9965, 0.163, 0.7296], ["Hf", 0.8196, 0.9039, 0.9292], ["O", 0.0439, 0.3023, 0.7833], ["O", 0.5158, 0.6914, 0.7188], ["O", 0.4754, 0.3666, 0.8106], ["O", 0.3875, 0.219, 0.7635], ["Hf", 0.493, 0.3339, 0.9302], ["O", 0.3278, 0.1601, 0.9602], ["Mg", 0.3454, 0.0268, 0.7428], ["O", 0.3287, 0.1621, 0.6622], ["Hf", 0.6675, 0.7842, 0.8056], ["O", 0.6592, 0.0081, 0.7166], ["O", 0.6961, 0.9514, 0.833], ["O", 0.8302, 0.6855, 0.6658], ["Mg", 0.3911, 0.834, 0.9348], ["Hf", 0.679, 0.1886, 0.695], ["O", 0.3951, 0.4122, 0.9003], ["O", 0.5221, 0.1402, 0.8331], ["O", 0.3084, 0.2114, 0.8536], ["Hf", 0.1475, 0.2617, 0.8712], ["O", 0.949, 0.6, 0.8978], ["Hf", 0.549, 0.4287, 0.7665], ["O", 0.5484, 0.9592, 0.9018], ["O", 0.6762, 0.4968, 0.9143], ["O", 0.0077, 0.9996, 0.6649], ["O", 0.3678, 0.9696, 0.7851], ["O", 0.1645, 0.3466, 0.9618], ["Mg", 0.252, 0.7433, 0.8745], ["O", 0.7221, 0.4042, 0.774], ["O", 0.0095, 0.7362, 0.7902], ["O", 0.5586, 0.657, 0.8429], ["Hf", 0.5398, 0.9897, 0.8109], ["O", 0.6498, 0.3223, 0.665], ["O", 0.6946, 0.6229, 0.7883], ["Mg", 0.017, 0.9083, 0.7742], ["O", 0.1236, 0.392, 0.9044], ["O", 0.1129, 0.6028, 0.8476], ["Hf", 0.5014, 0.8425, 0.6933], ["O", 0.6734, 0.8402, 0.9623], ["O", 0.8526, 0.3153, 0.7216], ["Hf", 0.6691, 0.1292, 0.9282], ["O", 0.3384, 0.6643, 0.9628], ["O", 0.332, 0.7999, 0.7223], ["O", 0.8287, 0.8297, 0.7186], ["O", 0.8404, 0.0824, 0.9145], ["O", 0.5269, 0.0088, 0.6641], ["O", 0.1641, 0.5038, 0.721], ["Hf", 0.036, 0.3124, 0.6973], ["O", 0.012, 0.6988, 0.716], ["O", 0.8437, 0.6623, 0.9624], ["O", 0.819, 0.1739, 0.9652]]}, "definitions": "The barrier for holes is the channel's valence edge less the insulator's, and that for electrons is the insulator's conduction edge less the channel's. By our own rule, the glass's valence edge passes over one filled level for every 20 anions, which in oxides usually puts it 0.2 to 0.7 eV under the highest, and with nitrogen can put it further. Its conduction edge passes over up to as many empty levels that are spread over fewer than ten atoms.", "run_times": ["r²SCAN and HSE06 on the channel's crystal (8 atoms): 8 s on 16 vCPUs (Intel Xeon).", "melt, quench and vibrations of the glass with PET-MAD, 6 runs (108 atoms): 838 to 2,374 s each on 4 vCPUs (AMD EPYC, Intel Xeon).", "r²SCAN relaxation of the glass in the DFT code, 6 runs (108 atoms): 96 to 877 s each on 16 vCPUs (AMD EPYC).", "levels of the glass in the DFT code, once with HSE06 and twice with dielectric-dependent PBE0, 6 runs (108 atoms): 447 to 866 s each on 16 vCPUs (AMD EPYC).", "melt and quench of the insulator on the channel with PET-MAD, 10 runs (280 atoms): 1,397 to 1,761 s each on 16 vCPUs (AMD EPYC).", "r²SCAN relaxation of the stack in the DFT code, 10 runs (376 atoms): 265 to 769 s each on 16 vCPUs (AMD EPYC, Intel Xeon)."]}